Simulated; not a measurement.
{"formula": "Hf2Pd2GaSb", "space_group": "I-42d", "property": "lattice thermal conductivity", "of": {"temperature_K": 600}, "method": {"name": "the phonons' Boltzmann equation with three-phonon, four-phonon and isotope scattering, and wave-like tunnelling between branches, on forces from r²SCAN", "program": "The DFT code, phono3py 4.13 and FourPhonon 1.3, with our own scripts for the force constants", "known_error": "In our test of r²SCAN near 300 K on 44 crystals that are bonded in three dimensions, it lay typically 13% above single crystals' measured values and 50% above polycrystals', and one in ten was off by a factor of 2."}, "notes": ["The crystal is taken as perfectly ordered, and any mixing of its elements on one kind of site, as in a solid solution, would usually lower the conductivity, and greatly if their masses differ widely.", "The conductivity is a mean over directions, for the perfect lattice as it is at 0 K, whether or not that survives to this temperature.", "The force constants were fitted to the forces in 118 randomly displaced supercells, with Born charges found by perturbation theory with r²SCAN.", "The strongest bonds set the cubic forces' share, which says little of a loosely held atom.", "The carriers' medians are weighted by the heat that each mode carries, and that of the free path needn't be the product of the other two. These medians follow whichever modes still carry the heat, so more scattering can raise them.", "Branches are counted from the lowest at each wavevector.", "The phonons' mesh has 810 wavevectors, and a listed mode's share of the heat is that of all its equivalent wavevectors together. The modes nearest Γ also stand for the longer waves that the mesh misses, so their shares, and those of the lowest frequencies, depend on the mesh.", "Tunnelling between branches is in the conductivity, and is left out of the shares of the heat and of the medians.", "Wavevectors q are in the reciprocal axes of the conventional cell.", "The values leave out spin–orbit coupling.", "The remaining notes are on the crystal's structure and ground state.", "In an intermetallic compound, boride, carbide or silicide of a transition metal, the gap in r²SCAN can be too wide as well as too narrow."], "structure": {"cell": {"a": 6.235, "c": 12.431}, "sites": [["Hf", "8c", 0, 0, 0.2435], ["Pd", "8d", 0.2469, 0.25, 0.125], ["Ga", "4a", 0, 0, 0], ["Sb", "4b", 0, 0, 0.5]], "relaxed_in": "r²SCAN", "starting_structure": "a calculated one from the Open Quantum Materials Database"}, "values": {"conductivity_W_per_m_K": 4.8, "conductivity_by_axis_W_per_m_K": {"a": 4.9, "b": 4.9, "c": 4.7}, "isotopically_pure_conductivity_W_per_m_K": 4.8, "conductivity_in_100_nm_grains_W_per_m_K": 3.1, "conductivity_by_axis_within_one_100_nm_grain_W_per_m_K": {"a": 3.2, "b": 3.2, "c": 3.0}, "frequency_below_which_heat_is_carried_in_100_nm_grains_cm-1": {"50%": 61, "90%": 130}, "percent_of_heat_by_the_lowest_three_branches_in_100_nm_grains": 67, "lattice_thermal_diffusivity_mm2_per_s": 2.4, "isochoric_heat_capacity_MJ_per_m3_K": 2.03, "heat_carriers": {"median_free_path_nm": 41, "median_speed_km_per_s": 2.3, "median_lifetime_ps": 13, "percent_of_heat_capacity_that_carries_half_the_heat": 0.87}, "frequency_below_which_heat_is_carried_cm-1": {"50%": 46, "90%": 111}, "percent_of_heat_by_frequency_cm-1": {"0 to 20": 9, "20 to 40": 33, "40 to 60": 22, "60 to 80": 15, "80 to 100": 8, "100 to 120": 5, "120 to 140": 4, "over 140": 4}, "percent_of_heat_by_branch": {"1": 24, "2": 24, "3": 30, "4": 3, "5": 3, "6": 1, "7 to 36": 15}, "modes_that_carry_the_most_heat": [{"branch": 3, "at": "q = (1/9, 0, 0)", "equivalent_wavevectors": 4, "frequency_cm-1": 26, "speed_km_per_s": 4.3, "lifetime_ps": 81, "percent_of_heat": 5.2}, {"branch": 3, "at": "q = (1/9, 0, 1/5)", "equivalent_wavevectors": 8, "frequency_cm-1": 37, "speed_km_per_s": 4.5, "lifetime_ps": 38, "percent_of_heat": 4.3}, {"branch": 3, "at": "q = (0, 0, 1/5)", "equivalent_wavevectors": 2, "frequency_cm-1": 23, "speed_km_per_s": 4.2, "lifetime_ps": 110, "percent_of_heat": 3.0}, {"branch": 2, "at": "q = (1/9, 0, 1/5)", "equivalent_wavevectors": 8, "frequency_cm-1": 21, "speed_km_per_s": 2.6, "lifetime_ps": 69, "percent_of_heat": 2.7}, {"branch": 3, "at": "q = (1/9, 1/9, 1/5)", "equivalent_wavevectors": 8, "frequency_cm-1": 47, "speed_km_per_s": 4.5, "lifetime_ps": 22, "percent_of_heat": 2.3}, {"branch": 1, "at": "q = (1/9, 0, 0)", "equivalent_wavevectors": 4, "frequency_cm-1": 15, "speed_km_per_s": 2.6, "lifetime_ps": 84, "percent_of_heat": 2.0}, {"branch": 2, "at": "q = (1/9, 0, 0)", "equivalent_wavevectors": 4, "frequency_cm-1": 16, "speed_km_per_s": 2.6, "lifetime_ps": 84, "percent_of_heat": 2.0}, {"branch": 1, "at": "q = (1/9, 0, 1/5)", "equivalent_wavevectors": 8, "frequency_cm-1": 16, "speed_km_per_s": 2.0, "lifetime_ps": 81, "percent_of_heat": 2.0}], "heat_capacity_weighted_anharmonic_linewidth_percent_of_frequency": 1.3, "cubic_forces_at_classical_thermal_displacements_percent_of_harmonic": 20, "four_phonon_percent_of_heat_carrying_phonons_scattering": 6, "tunnelling_percent_of_conductivity": 5}, "ground_state": {"method": "r²SCAN", "program": "dft", "energy_above_hull_meV_per_atom": 0, "magnetic_order": "none"}, "notes_on_the_results": {"notes": ["The conductivity would be 6% higher without four-phonon scattering, and unchanged in the relaxation-time approximation.", "Our own correction for the longest sound waves, which phono3py's mesh samples poorly, gives 12% of the conductivity.", "The grains' walls are taken to scatter every phonon. The conductivity in grains includes 0.22 W/(m K) of tunnelling, which was calculated again with the walls' scattering added to the modes' widths. The values by axis within one grain include tunnelling.", "Tunnelling isn't calculated again for the mean values without four-phonon scattering and with one isotope of each element, but is held at 0.22 W/(m K).", "By the fitted force constants, the lowest optical mode at Γ is 94 cm⁻¹, moving the atoms mostly perpendicular to c, with 81% of its kinetic energy on Hf and 16% on Pd; and the lowest mode of the waves that double the cell, at q = (1/2, 0, 1/2), is 61 cm⁻¹, with 49% of its kinetic energy on Hf, 28% on Pd and 21% on Sb. A mode can be low because its atoms are heavy, so these shares needn't show which atom is held most loosely.", "A separate calculation of its harmonic spectrum, by frozen waves, found no imaginary mode at its own wavevectors."]}, "run_times": {"this_property": ["Drawing of randomly displaced supercells: 2 s on 4 vCPUs (Intel Xeon).", "r²SCAN single point, 112 runs: from 9 s (36 atoms, 12 k-points) to 1.8 min (60 atoms, 12 k-points) on 16 vCPUs, summing to 57 min.", "r²SCAN single point, 10 runs (36 atoms, 9 k-points): 61 to 73 s each on 4 vCPUs (Intel Xeon), summing to 11 min.", "r²SCAN DFPT permittivity and Born charges with their ground state (12 atoms, 147 k-points, 9×9×9 k-mesh for the density and further k-points of its own for the field's response): 59 s on 16 vCPUs (AMD EPYC).", "phono3py and FourPhonon, phonon Boltzmann transport with three-phonon scattering and randomly sampled four-phonon processes, after a fit of force constants to given forces (12 atoms, 810 three-phonon q-points): 3.3 min on 16 vCPUs (AMD EPYC).", "Together these used 17 vCPU-hours."]}}